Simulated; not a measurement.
{"formula": "NiPd2Cu3", "space_group": "P-1", "property": "Bader charges", "method": {"name": "r²SCAN, with Bader's analysis of the density", "program": "our DFT code", "known_error": "In our tests on over 100 crystals, our DFT code's and VASP's mean charges of an element differed by 0.01 e in the median, and by about 0.3 e at most, in perchlorates, where our DFT code's match a calculation with all the electrons."}, "notes": ["A Bader charge is not an oxidation state: in a salt it's usually smaller, and in an alloy it also counts how the atoms share the space.", "Our own script averages the atoms' charges, and gives any maximum of the density on a bond between two like atoms of a non-metal or metalloid to those atoms.", "Electrons between the atoms, as in an electride, count as an atom's unless the density has a maximum there.", "The remaining notes are on the crystal's structure and ground state.", "r²SCAN can give a metal moments that are too large, or that the real one lacks, and can choose the wrong order."], "caution": "The crystal's structure or ground state is in some doubt; see the notes after the results.", "values": {"mean_charges_e": {"Ni": 0.17, "Pd": -0.33, "Cu": 0.16}, "mean_basin_volumes_Å3": {"Ni": 11.2, "Pd": 15.3, "Cu": 11.2}}, "structure": {"cell": {"a": 4.448, "b": 4.54, "c": 7.758, "alpha": 91.46, "beta": 103.33, "gamma": 97.55}, "sites": [["Ni", "2i", 0.2509, 0.1274, 0.2897], ["Pd", "2i", 0.2494, 0.121, 0.6246], ["Pd", "2i", 0.2508, 0.6234, 0.1271], ["Cu", "2i", 0.2486, 0.1168, 0.961], ["Cu", "2i", 0.2492, 0.6325, 0.7898], ["Cu", "2i", 0.2514, 0.6156, 0.4607]], "relaxed_in": "r²SCAN", "starting_structure": "a calculated one from the Alexandria database"}, "ground_state": {"method": "r²SCAN", "program": "our DFT code", "energy_above_hull_meV_per_atom": 68, "magnetic_order": "antiferromagnetic", "kind_of_order_is_decided_in_this_method": false}, "notes_on_the_results": {"notes": ["The remaining notes are on the crystal's structure and ground state.", "The magnetic order is undecided, since the lowest states are too close to rank with confidence."]}, "run_times": {"this_property": ["Our DFT code, r²SCAN single point with Bader charges (24 atoms, 336 k-points, spin-polarised): 12 min on 16 vCPUs (Intel Xeon)."]}}